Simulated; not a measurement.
{"formula": "YZrPd4Al2", "space_group": "P-6m2", "property": "plasma frequency and Fermi velocity", "method": {"name": "r²SCAN", "program": "The DFT code and BoltzTraP2 26.3.1", "known_error": "In our tests on 28 metals, its plasma frequencies missed the measured ones by 13% in the median and were mostly too high, most of all in the magnets Fe and FeSn, at 1.7 and 2.6 times the measured."}, "notes": ["BoltzTraP2 interpolated the bands from 135 irreducible k-points. The sums over the Fermi surface are at 300 K, without spin–orbit coupling. The plasma frequency is Drude's, unscreened. All electrons are taken to have one mean free path λ, which isn't calculated. Correlations that make electrons heavier are left out."], "structure": {"cell": {"a": 4.31, "c": 8.897}, "sites": [["Y", "1a", 0, 0, 0], ["Zr", "1d", "1/3", "2/3", 0.5], ["Pd", "2g", 0, 0, 0.342], ["Pd", "2h", "1/3", "2/3", 0.178], ["Al", "2i", "2/3", "1/3", 0.2619]], "relaxed_in": "r²SCAN", "starting_structure": "a calculated one from the Open Quantum Materials Database"}, "values": {"plasma_frequency_eV": 4.46, "rms_fermi_velocity_1e5_m_per_s": 4.79, "resistivity_times_mean_free_path_1e-16_ohm_m2": 12.6, "lowest_plasma_frequency_eV": 3.24, "highest_plasma_frequency_eV": 4.96, "resistivity_times_mean_free_path_along_best_axis_1e-16_ohm_m2": 10.8, "resistivity_times_mean_free_path_along_worst_axis_1e-16_ohm_m2": 19.3}, "ground_state": {"method": "r²SCAN", "program": "dft", "energy_above_hull_meV_per_atom": 9, "magnetic_order": "none"}, "notes_on_the_results": {"notes": ["The plasma frequency is 4.96 eV in the ab plane and 3.24 along c, with a root mean square of 4.46. On their own k-mesh, these sums have 0.59 states per eV and atom at the Fermi level.", "The resistivity times λ is 10.8 × 10⁻¹⁶ Ω m² in the ab plane and 19.3 along c, with a harmonic mean of 12.6."]}, "run_times": {"this_property": ["r²SCAN single point with band energies, 2 runs (8 atoms, 405 k-points): 18 s (bands at 64 k-points) and 27 s (bands at 135 k-points) on 4 vCPUs (AMD EPYC).", "r²SCAN single point with band energies (8 atoms, 405 k-points, bands at 320 k-points): 18 s on 16 vCPUs (AMD EPYC).", "BoltzTraP2, band interpolation and Boltzmann transport, 2 runs (8 atoms, 5 bands): 4 s (64 irreducible k-points) and 5 s (135 irreducible k-points) on 4 vCPUs (AMD EPYC).", "Together these used 8.4 vCPU-minutes."]}}